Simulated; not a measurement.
{"formula": "Ag2FeSiS4", "space_group": "Pc", "property": "surface energy and band edges", "of": {"face": "(0 1 1)", "terminations": ["half a plane of Ag, with Ag at 1.02 Å and S at 1.11 Å beneath it as cut", "half a plane of Ag, with S at 0.16 Å beneath it as cut"]}, "method": {"name": "r²SCAN on a slab", "program": "dft", "known_error": "Magnets with a gap are untested, and on ten faces of other crystals ionisation energies were on average 0.8 eV too low in r²SCAN and 0.4 eV off in HSE06, and up to 1.7 and 1.1 too low."}, "notes": ["The slab was started in the crystal's magnetic order, and no other was tried at the face.", "The moments are sizes, for each element's outermost atoms, however deep those lie. Each is within a sphere whose radius is about 0.4 of its atom's shortest bond, so a change in that bond at the face changes the value by that alone.", "The cut leaves half of one plane on each side, and a face that ends in a whole plane can have very different values.", "The cut breaks 7.6 Ag–S (2.54 to 2.61 Å) and 3.0 Fe–S (2.32 to 2.34 Å) bonds per nm², for the two new faces together.", "The slab's two sides differ, so its energy and stress are their means, and any pair of numbers is in the order of the terminations.", "The slab's atoms weren't shaken in DFT, so any distortion that orders the orbitals at the face may have been missed. In our tests with a U on six faces whose ions have a choice of orbitals, shaking lowered two surface energies, by 12 and 23%.", "The slab is bare and stoichiometric. A learned potential (PET-OMat) chose its cut and starting positions, from which r²SCAN relaxed it, with its middle held. A reconstruction may have been missed.", "The remaining notes are on the crystal's structure and ground state.", "r²SCAN can choose the wrong magnetic order, or give one to a crystal that really has none."], "caution": "Some of these results are doubtful; see the notes after them.", "structure": {"cell": {"a": 6.437, "b": 6.606, "c": 10.09, "beta": 129.03}, "sites": [["Ag", "2a", 0, 0.1491, 0], ["Ag", "2a", 0.2367, 0.3215, 0.7456], ["Fe", "2a", 0.7462, 0.3177, 0.2402], ["Si", "2a", 0.5014, 0.1857, 0.4941], ["S", "2a", 0.153, 0.1982, 0.4773], ["S", "2a", 0.4119, 0.3169, 0.2699], ["S", "2a", 0.6131, 0.1238, 0.0068], ["S", "2a", 0.8217, 0.3407, 0.7207]], "relaxed_in": "r²SCAN", "starting_structure": "a calculated one from the Materials Project", "slab": {"atoms": 128, "thickness_A": 20.2, "surface_cell": {"a": 12.06, "b": 12.15, "gamma": 64.3}}}, "values": {"mean_surface_energy_J_per_m2": 0.35, "ionisation_energy_eV": [5.14, 5.49], "electron_affinity_eV": [4.34, 4.68], "mean_tensile_surface_stress_averaged_over_directions_N_per_m": 0.1, "outer_atoms_move_out_from_slab_middle_A": [{"Ag": -1.5}, {"Ag": -0.63}], "moment_within_spheres_of_topmost_atoms_μB": [{"Fe": 3.23}, {"Fe": 3.26}], "their_moment_within_spheres_in_the_crystal_μB": [{"Fe": 3.26}, {"Fe": 3.26}]}, "ground_state": {"method": "r²SCAN", "program": "dft", "energy_above_hull_meV_per_atom": 6, "magnetic_order": "antiferromagnetic"}, "notes_on_the_results": {"notes": ["Relaxing moves Ag atoms by up to 2.1 Å, so the values are of a face that has rearranged, and may no longer end as it was cut.", "A calculation of the band edges in HSE06 failed.", "Another cut of this face, which the learned potential puts about as low or lower, wasn't calculated to the end or failed a check.", "The remaining notes are on the crystal's structure and ground state.", "Without a U, the gap in r²SCAN of a compound with moments on an open d shell can be several times too narrow."]}, "run_times": {"this_property": ["The learned potential PET-OMat, first guess at the structure, which DFT may not use (32 atoms): 9 s on 4 vCPUs (AMD EPYC).", "The learned potential PET-OMat, screening and relaxations of candidate slabs, 4 runs: from 1.7 min (at most 96 atoms, 1 face) to 7.6 min (at most 195 atoms, 7 faces) on 16 vCPUs (AMD EPYC), summing to 17 min.", "r²SCAN single point, 18 runs (spin-polarised): from 41 s (32 atoms, 54 k-points) to 16 min (128 atoms, 9 k-points, cell with vacuum) on 16 vCPUs (AMD EPYC), summing to 93 min.", "r²SCAN single point, 7 runs (spin-polarised, cell with vacuum): from 7.7 min (128 atoms, 9 k-points) to 78 min (128 atoms, 25 k-points) on 32 vCPUs, summing to 2.4 h.", "r²SCAN relaxation in a fixed cell, 8 runs (spin-polarised, cell with vacuum): from 2.6 min (64 atoms, 8 k-points, 5 steps) to 7.5 min (96 atoms, 9 k-points, 5 steps) on 16 vCPUs (AMD EPYC), summing to 39 min.", "r²SCAN relaxation in a fixed cell, 2 runs (96 atoms, 18 k-points, spin-polarised, cell with vacuum, 6 steps): 7.3 to 8.8 min each on 32 vCPUs (AMD EPYC).", "r²SCAN single point with band energies (128 atoms, 9 k-points, bands at 14 k-points, spin-polarised, cell with vacuum): 14 min on 32 vCPUs (AMD EPYC).", "r²SCAN single point with band energies, 3 runs (spin-polarised): from 17 s (32 atoms, 12 k-points, bands at 1 k-point) to 6.8 min (96 atoms, 9 k-points, bands at 14 k-points, cell with vacuum) on 16 vCPUs (AMD EPYC), summing to 7.7 min.", "HSE06 single point with band energies (32 atoms, 12 k-points, bands at 4 k-points, spin-polarised): 2.0 min on 32 vCPUs (AMD EPYC).", "HSE06 single point, out of memory (96 atoms, 4 k-points, spin-polarised, cell with vacuum): 24 s on 16 vCPUs (AMD EPYC).", "HSE06 single point (64 atoms, 4 k-points, spin-polarised, cell with vacuum): 2.1 h on 32 vCPUs (AMD EPYC).", "HSE06 single point, unfinished, 2 runs (64 atoms, 8 k-points, spin-polarised, cell with vacuum): 5.0 h each on 32 vCPUs (AMD EPYC).", "HSE06 single point, with its SCF unconverged (64 atoms, 8 k-points, spin-polarised, cell with vacuum): 16 min on 32 vCPUs (AMD EPYC).", "Together these used 532 vCPU-hours.", "These runs were for 5 cuts of its faces together."]}}